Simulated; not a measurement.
{"series": "recombinative desorption, as the cover of the other sites changes (reaction: CH₃* + H* → CH₄(g); crystal: Si; face: (001)-2×1 with rebonded SB steps; at two neighbouring rebonded atoms at a step's foot (Si–CH₃ and Ge–H))", "what_changes": "the cover of the other sites", "about": "These values are gathered from the members' own records, and the series may have further members that aren't given here. A pair of members is compared in the methods that have both. The methods disagree on it if two put it in opposite orders, each by more than any stated margin, and it's otherwise too close to tell if one is within that margin. Signs are counted likewise. A percentage is null where the mean size is within the margin. Agreement between methods doesn't show that they're right.", "quantities": [{"quantity": "the barrier from the lowest earlier minimum on the surface to the saddle, in eV", "methods_and_checks": [{"for": ["Cl", "H"], "about": "Plane-wave PAW DFT on slabs in the DFT code, with no zero-point terms. A learned potential proposed the structures, r²SCAN+rVV10 converged them, and any other method is a single point on those. This sort of step missed our check against measurements. Against 6 measured barriers to the desorption of H₂ from Si, Ge and diamond, and of HCl and HBr from Ge, with zero-point terms added and the lowest of our mechanisms for each, r²SCAN+rVV10 was off by 0.33 eV on average (15% of their mean size), and too high in 4. On the same structures the error was 0.34 eV (15%) in HSE06-D3(BJ), 0.43 eV (19%) in rev-vdW-DF2, 0.49 eV (21%) in RPBE. Of 8 differences over 0.3 eV between those cases, r²SCAN+rVV10 had the right sign in 8, and was off by 0.63 eV (39%) on average. Most of the references rest on desorption peaks with an assumed prefactor, and are uncertain by about 15%. The largest misses, on diamond, are each for one mechanism. RPBE has no dispersion term, so can put a state that dispersion binds, as it does a large adsorbed molecule, far too high. The methods' agreement is therefore also counted without it. A value “on a cluster” is a hybrid's on the slab, corrected to the named method on a cluster that is cut from it, and so isn't independent of that hybrid's."}, {"for": ["none"], "about": "Plane-wave PAW DFT on slabs in the DFT code, with no zero-point terms. A learned potential proposed the structures, r²SCAN+rVV10 converged them, and any other method is a single point on those. This sort of step missed our check against measurements. Against 6 measured barriers to the desorption of H₂ from Si, Ge and diamond, and of HCl and HBr from Ge, with zero-point terms added and the lowest of our mechanisms for each, r²SCAN+rVV10 was off by 0.33 eV on average (15% of their mean size), and too high in 4. On the same structures the error was 0.34 eV (15%) in HSE06-D3(BJ), 0.43 eV (19%) in rev-vdW-DF2, 0.49 eV (21%) in RPBE. Of 8 differences over 0.3 eV between those cases, r²SCAN+rVV10 had the right sign in 8, and was off by 0.63 eV (39%) on average. Most of the references rest on desorption peaks with an assumed prefactor, and are uncertain by about 15%. The largest misses, on diamond, are each for one mechanism. RPBE has no dispersion term, so can put a state that dispersion binds, as it does a large adsorbed molecule, far too high. The methods' agreement is therefore also counted without it."}], "members": [{"member": "Cl", "r²SCAN+rVV10": 2.65, "CCSD(T) on a cluster": 2.95, "HSE06-D3(BJ)": 2.67, "rev-vdW-DF2": 2.41, "RPBE": 2.45, "ωB97M-V on a cluster": 2.97}, {"member": "H", "note": "Its own record lists a doubt.", "r²SCAN+rVV10": 2.72, "CCSD(T) on a cluster": 3.03, "HSE06-D3(BJ)": 2.75, "rev-vdW-DF2": 2.49, "RPBE": 2.54, "ωB97M-V on a cluster": 3.05}, {"member": "none", "note": "Its own record lists a doubt.", "r²SCAN+rVV10": 2.58, "HSE06-D3(BJ)": 2.64, "rev-vdW-DF2": 2.48, "RPBE": 2.53}], "agreement": {"margin": 0.03, "all methods but CCSD(T) on a cluster and RPBE and ωB97M-V on a cluster": {"on_each_member's_sign": {"agree": 3, "disagree": 0}, "on_each_pair's_order": {"agree": 1, "disagree": 1, "too_close_to_tell": 1}}, "all methods": {"on_each_member's_sign": {"agree": 3, "disagree": 0}, "on_each_pair's_order": {"agree": 1, "disagree": 1, "too_close_to_tell": 1}}, "HSE06-D3(BJ) against r²SCAN+rVV10": {"on_each_member's_sign": {"agree": 3, "disagree": 0}, "on_each_pair's_order": {"agree": 2, "disagree": 0, "too_close_to_tell": 1}, "mean_difference": 0.0367, "mean_absolute_difference_as_percent_of_the_mean_size": 1.4, "mean_absolute_difference_in_changes_between_members_as_percent_of_their_mean_size": 28.6}, "rev-vdW-DF2 against r²SCAN+rVV10": {"on_each_member's_sign": {"agree": 3, "disagree": 0}, "on_each_pair's_order": {"agree": 1, "disagree": 1, "too_close_to_tell": 1}, "mean_difference": -0.19, "mean_absolute_difference_as_percent_of_the_mean_size": 7.2, "mean_absolute_difference_in_changes_between_members_as_percent_of_their_mean_size": 100.0}, "RPBE against r²SCAN+rVV10": {"on_each_member's_sign": {"agree": 3, "disagree": 0}, "on_each_pair's_order": {"agree": 1, "disagree": 1, "too_close_to_tell": 1}, "mean_difference": -0.143, "mean_absolute_difference_as_percent_of_the_mean_size": 5.4, "mean_absolute_difference_in_changes_between_members_as_percent_of_their_mean_size": 107.1}, "CCSD(T) on a cluster against r²SCAN+rVV10": {"on_each_member's_sign": {"agree": 2, "disagree": 0}, "on_each_pair's_order": {"agree": 1, "disagree": 0}, "mean_difference": 0.305, "mean_absolute_difference_as_percent_of_the_mean_size": 11.4, "mean_absolute_difference_in_changes_between_members_as_percent_of_their_mean_size": 14.3}, "ωB97M-V on a cluster against r²SCAN+rVV10": {"on_each_member's_sign": {"agree": 2, "disagree": 0}, "on_each_pair's_order": {"agree": 1, "disagree": 0}, "mean_difference": 0.325, "mean_absolute_difference_as_percent_of_the_mean_size": 12.1, "mean_absolute_difference_in_changes_between_members_as_percent_of_their_mean_size": 14.3}}}, {"quantity": "the largest rise on the whole way from the reactants to the products, any desorption included, in eV", "methods_and_checks": [{"for": ["Cl", "H"], "about": "Plane-wave PAW DFT on slabs in the DFT code, with no zero-point terms. A learned potential proposed the structures, r²SCAN+rVV10 converged them, and any other method is a single point on those. This sort of step missed our check against measurements. Against 6 measured barriers to the desorption of H₂ from Si, Ge and diamond, and of HCl and HBr from Ge, with zero-point terms added and the lowest of our mechanisms for each, r²SCAN+rVV10 was off by 0.33 eV on average (15% of their mean size), and too high in 4. On the same structures the error was 0.34 eV (15%) in HSE06-D3(BJ), 0.43 eV (19%) in rev-vdW-DF2, 0.49 eV (21%) in RPBE. Of 8 differences over 0.3 eV between those cases, r²SCAN+rVV10 had the right sign in 8, and was off by 0.63 eV (39%) on average. Most of the references rest on desorption peaks with an assumed prefactor, and are uncertain by about 15%. The largest misses, on diamond, are each for one mechanism. RPBE has no dispersion term, so can put a state that dispersion binds, as it does a large adsorbed molecule, far too high. The methods' agreement is therefore also counted without it. A value “on a cluster” is a hybrid's on the slab, corrected to the named method on a cluster that is cut from it, and so isn't independent of that hybrid's."}, {"for": ["none"], "about": "Plane-wave PAW DFT on slabs in the DFT code, with no zero-point terms. A learned potential proposed the structures, r²SCAN+rVV10 converged them, and any other method is a single point on those. This sort of step missed our check against measurements. Against 6 measured barriers to the desorption of H₂ from Si, Ge and diamond, and of HCl and HBr from Ge, with zero-point terms added and the lowest of our mechanisms for each, r²SCAN+rVV10 was off by 0.33 eV on average (15% of their mean size), and too high in 4. On the same structures the error was 0.34 eV (15%) in HSE06-D3(BJ), 0.43 eV (19%) in rev-vdW-DF2, 0.49 eV (21%) in RPBE. Of 8 differences over 0.3 eV between those cases, r²SCAN+rVV10 had the right sign in 8, and was off by 0.63 eV (39%) on average. Most of the references rest on desorption peaks with an assumed prefactor, and are uncertain by about 15%. The largest misses, on diamond, are each for one mechanism. RPBE has no dispersion term, so can put a state that dispersion binds, as it does a large adsorbed molecule, far too high. The methods' agreement is therefore also counted without it."}], "members": [{"member": "Cl", "r²SCAN+rVV10": 2.65, "CCSD(T) on a cluster": 2.95, "HSE06-D3(BJ)": 2.67, "rev-vdW-DF2": 2.41, "RPBE": 2.45, "ωB97M-V on a cluster": 2.97}, {"member": "H", "note": "Its own record lists a doubt.", "r²SCAN+rVV10": 2.72, "CCSD(T) on a cluster": 3.03, "HSE06-D3(BJ)": 2.75, "rev-vdW-DF2": 2.49, "RPBE": 2.54, "ωB97M-V on a cluster": 3.05}, {"member": "none", "note": "Its own record lists a doubt.", "r²SCAN+rVV10": 2.58, "HSE06-D3(BJ)": 2.64, "rev-vdW-DF2": 2.48, "RPBE": 2.53}], "agreement": {"margin": 0.03, "all methods but CCSD(T) on a cluster and RPBE and ωB97M-V on a cluster": {"on_each_member's_sign": {"agree": 3, "disagree": 0}, "on_each_pair's_order": {"agree": 1, "disagree": 1, "too_close_to_tell": 1}}, "all methods": {"on_each_member's_sign": {"agree": 3, "disagree": 0}, "on_each_pair's_order": {"agree": 1, "disagree": 1, "too_close_to_tell": 1}}, "HSE06-D3(BJ) against r²SCAN+rVV10": {"on_each_member's_sign": {"agree": 3, "disagree": 0}, "on_each_pair's_order": {"agree": 2, "disagree": 0, "too_close_to_tell": 1}, "mean_difference": 0.0367, "mean_absolute_difference_as_percent_of_the_mean_size": 1.4, "mean_absolute_difference_in_changes_between_members_as_percent_of_their_mean_size": 28.6}, "rev-vdW-DF2 against r²SCAN+rVV10": {"on_each_member's_sign": {"agree": 3, "disagree": 0}, "on_each_pair's_order": {"agree": 1, "disagree": 1, "too_close_to_tell": 1}, "mean_difference": -0.19, "mean_absolute_difference_as_percent_of_the_mean_size": 7.2, "mean_absolute_difference_in_changes_between_members_as_percent_of_their_mean_size": 100.0}, "RPBE against r²SCAN+rVV10": {"on_each_member's_sign": {"agree": 3, "disagree": 0}, "on_each_pair's_order": {"agree": 1, "disagree": 1, "too_close_to_tell": 1}, "mean_difference": -0.143, "mean_absolute_difference_as_percent_of_the_mean_size": 5.4, "mean_absolute_difference_in_changes_between_members_as_percent_of_their_mean_size": 107.1}, "CCSD(T) on a cluster against r²SCAN+rVV10": {"on_each_member's_sign": {"agree": 2, "disagree": 0}, "on_each_pair's_order": {"agree": 1, "disagree": 0}, "mean_difference": 0.305, "mean_absolute_difference_as_percent_of_the_mean_size": 11.4, "mean_absolute_difference_in_changes_between_members_as_percent_of_their_mean_size": 14.3}, "ωB97M-V on a cluster against r²SCAN+rVV10": {"on_each_member's_sign": {"agree": 2, "disagree": 0}, "on_each_pair's_order": {"agree": 1, "disagree": 0}, "mean_difference": 0.325, "mean_absolute_difference_as_percent_of_the_mean_size": 12.1, "mean_absolute_difference_in_changes_between_members_as_percent_of_their_mean_size": 14.3}}}, {"quantity": "the reaction energy, in eV", "methods_and_checks": [{"for": ["Cl", "H"], "about": "Plane-wave PAW DFT on slabs in the DFT code, with no zero-point terms. A learned potential proposed the structures, r²SCAN+rVV10 converged them, and any other method is a single point on those. This sort of step missed our check against measurements. Against 6 measured barriers to the desorption of H₂ from Si, Ge and diamond, and of HCl and HBr from Ge, with zero-point terms added and the lowest of our mechanisms for each, r²SCAN+rVV10 was off by 0.33 eV on average (15% of their mean size), and too high in 4. On the same structures the error was 0.34 eV (15%) in HSE06-D3(BJ), 0.43 eV (19%) in rev-vdW-DF2, 0.49 eV (21%) in RPBE. Of 8 differences over 0.3 eV between those cases, r²SCAN+rVV10 had the right sign in 8, and was off by 0.63 eV (39%) on average. Most of the references rest on desorption peaks with an assumed prefactor, and are uncertain by about 15%. The largest misses, on diamond, are each for one mechanism. RPBE has no dispersion term, so can put a state that dispersion binds, as it does a large adsorbed molecule, far too high. The methods' agreement is therefore also counted without it. A value “on a cluster” is a hybrid's on the slab, corrected to the named method on a cluster that is cut from it, and so isn't independent of that hybrid's."}, {"for": ["none"], "about": "Plane-wave PAW DFT on slabs in the DFT code, with no zero-point terms. A learned potential proposed the structures, r²SCAN+rVV10 converged them, and any other method is a single point on those. This sort of step missed our check against measurements. Against 6 measured barriers to the desorption of H₂ from Si, Ge and diamond, and of HCl and HBr from Ge, with zero-point terms added and the lowest of our mechanisms for each, r²SCAN+rVV10 was off by 0.33 eV on average (15% of their mean size), and too high in 4. On the same structures the error was 0.34 eV (15%) in HSE06-D3(BJ), 0.43 eV (19%) in rev-vdW-DF2, 0.49 eV (21%) in RPBE. Of 8 differences over 0.3 eV between those cases, r²SCAN+rVV10 had the right sign in 8, and was off by 0.63 eV (39%) on average. Most of the references rest on desorption peaks with an assumed prefactor, and are uncertain by about 15%. The largest misses, on diamond, are each for one mechanism. RPBE has no dispersion term, so can put a state that dispersion binds, as it does a large adsorbed molecule, far too high. The methods' agreement is therefore also counted without it."}], "members": [{"member": "Cl", "r²SCAN+rVV10": 1.87, "HSE06-D3(BJ)": 1.9, "rev-vdW-DF2": 1.78, "RPBE": 1.39}, {"member": "H", "note": "Its own record lists a doubt.", "r²SCAN+rVV10": 1.78, "HSE06-D3(BJ)": 1.81, "rev-vdW-DF2": 1.69, "RPBE": 1.34}, {"member": "none", "note": "Other bonds changed too, so its value isn't this step's."}], "agreement": {"margin": 0.03, "all methods but RPBE": {"on_each_member's_sign": {"agree": 2, "disagree": 0}, "on_each_pair's_order": {"agree": 1, "disagree": 0}}, "all methods": {"on_each_member's_sign": {"agree": 2, "disagree": 0}, "on_each_pair's_order": {"agree": 1, "disagree": 0}}, "HSE06-D3(BJ) against r²SCAN+rVV10": {"on_each_member's_sign": {"agree": 2, "disagree": 0}, "on_each_pair's_order": {"agree": 1, "disagree": 0}, "mean_difference": 0.03, "mean_absolute_difference_as_percent_of_the_mean_size": 1.6, "mean_absolute_difference_in_changes_between_members_as_percent_of_their_mean_size": 0.0}, "rev-vdW-DF2 against r²SCAN+rVV10": {"on_each_member's_sign": {"agree": 2, "disagree": 0}, "on_each_pair's_order": {"agree": 1, "disagree": 0}, "mean_difference": -0.09, "mean_absolute_difference_as_percent_of_the_mean_size": 4.9, "mean_absolute_difference_in_changes_between_members_as_percent_of_their_mean_size": 0.0}, "RPBE against r²SCAN+rVV10": {"on_each_member's_sign": {"agree": 2, "disagree": 0}, "on_each_pair's_order": {"agree": 1, "disagree": 0}, "mean_difference": -0.46, "mean_absolute_difference_as_percent_of_the_mean_size": 25.2, "mean_absolute_difference_in_changes_between_members_as_percent_of_their_mean_size": 44.4}}}]}